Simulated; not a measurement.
{"formula": "CaLa3O4Se3", "space_group": "Amm2", "property": "relaxed structure and formation energy", "method": {"name": "r²SCAN", "program": "dft", "known_error": "On oxides and halides in our tests, it missed measured formation enthalpies by 0.07 eV per atom and volumes by 1% on average. Its competing phases and elements may have used one too. Put on one zero, their energies agreed within 0.13 meV per atom in nine of ten, but about one magnetic run in fifty ended in another state."}, "notes": ["A learned potential took the relaxation's first steps, and DFT finished it. No distortion of lower symmetry was looked for, except any that an order of spins or orbitals brings, so the crystal may be unstable against one.", "The hull is built from a list of measured and predicted phases of these elements, in the same method. Most of those were relaxed by a learned potential and then loosely by DFT, which in a few left the potential's cell as it was.", "The states at the Fermi level are averaged over about 0.1 eV.", "A label such as La1 counts that element's sites, in the structure's order.", "Our list of phases has no other structure of this formula, so none was compared."], "values": {"formation_energy_eV_per_atom": -2.892, "energy_above_hull_meV_per_atom": 43, "cohesive_energy_eV_per_atom": 5.88, "band_gap_eV": 0.0, "states_at_fermi_level_per_eV_per_atom": 0.13, "unenhanced_sommerfeld_coefficient_mJ_per_K2_per_mol_of_atoms": 0.32, "density_g_per_cm3": 5.48, "volume_Å3_per_atom": 20.89, "magnetic_order": "none", "dimensions_of_bonding": 3, "is_polar": true, "nearest_neighbours_Å": {"La–O": 2.26, "Ca–O": 2.31, "Se–Se": 2.72}, "neighbours": {"Ca": "4 O (2 at 2.31 and 2 at 2.39 Å) and 4 Se at 3.32 Å", "La1": "4 O (2 at 2.32 and 2 at 2.36 Å) and 2 Se at 3.26 Å [4 more Se at 3.89 Å]", "La2": "4 O (1 at 2.26 and 3 at 2.38 Å) and 4 Se (2 at 3.31 and 2 at 3.48 Å)", "O1": "2 La at 2.26 Å and 2 Ca at 2.39 Å", "O2": "4 La (2 at 2.36 and 2 at 2.38 Å)", "O3": "1 Ca at 2.31 Å and 3 La (1 at 2.32 and 2 at 2.38 Å)", "Se1": "2 Se at 2.72 Å (156° apart) and 6 La (2 at 3.26 and 4 at 3.48 Å)", "Se2": "2 Se at 2.72 and 2.79 Å (168° apart), 2 La at 3.31 Å and 2 Ca at 3.32 Å"}, "shortest_distances_of_other_pairs_Å": {"Ca–La": 3.61, "La–La": 3.74}, "lowest_mixture_of_other_formulas": [{"formula": "La4O4Se3", "space_group": "Amm2", "share_of_atoms": 0.75, "formation_energy_eV_per_atom": -3.128, "structure_is_from": "the Materials Project"}, {"formula": "CaSeO3", "space_group": "P2_1/c", "share_of_atoms": 0.114, "formation_energy_eV_per_atom": -2.038, "structure_is_from": "the Materials Project"}, {"formula": "CaSe", "space_group": "Fm-3m", "share_of_atoms": 0.091, "formation_energy_eV_per_atom": -2.324, "structure_is_from": "the Materials Project"}, {"formula": "CaO", "space_group": "Fm-3m", "share_of_atoms": 0.045, "formation_energy_eV_per_atom": -3.219, "structure_is_from": "the Materials Project"}], "energy_above_that_mixture_meV_per_atom": 43}, "structure": {"cell": {"a": 8.11, "b": 4.169, "c": 13.592}, "sites": [["Ca", "2a", 0, 0, 0], ["La", "2b", 0.5, 0, 0.0174], ["La", "4c", 0.2519, 0, 0.3432], ["O", "2a", 0, 0, 0.414], ["O", "2b", 0.5, 0, 0.4361], ["O", "4c", 0.2569, 0, 0.927], ["Se", "2b", 0.5, 0, 0.7017], ["Se", "4c", 0.1721, 0, 0.6599]], "relaxed_in": "r²SCAN", "before_relaxation": {"source": "a calculated one, made by putting other elements into a structure from the Materials Project or the Crystallography Open Database and relaxing it with the learned potential PET-OMat", "space_group": "Amm2", "cell": {"a": 8.232, "b": 4.157, "c": 13.547}, "sites": [["Ca", "2a", 0, 0, 0], ["La", "2b", 0.5, 0, 0.0181], ["La", "4c", 0.253, 0, 0.3427], ["O", "2a", 0, 0, 0.4106], ["O", "2b", 0.5, 0, 0.4346], ["O", "4c", 0.2576, 0, 0.9286], ["Se", "2b", 0.5, 0, 0.6999], ["Se", "4c", 0.1677, 0, 0.6618]]}}, "notes_on_the_results": {"notes": ["Through its 4 O and 4 Se, Ca shares faces with 2 Ca, edges with 6 La, and corners with 6 La. Through its 4 O and 2 Se, La1 shares edges with 8 La, and corners with 2 Ca and 4 La (La–Se–La 144°). Through its 4 O and 4 Se, La2 shares faces with 3 La, edges with 3 Ca and 3 La, and corners with 2 Ca and 5 La.", "The formation energy is relative to fcc Ca, double hcp La, O₂ molecules and trigonal Se.", "No lower state came from starting with parallel spins. The first, coarse run had moments, which died in the relaxation."]}, "run_times": {"relaxation_and_ground_state": ["The learned potential PET-MAD, first guess at the structure, which DFT may not use (11 atoms): 9 s on 4 vCPUs (Intel Xeon).", "r²SCAN single point, 5 runs (11 atoms): from 19 s (144 k-points, light settings) to 46 s (400 k-points) on 4 vCPUs (AMD EPYC), summing to 2.5 min.", "r²SCAN relaxation, 3 runs (11 atoms, 6 steps): from 24 s (400 k-points) to 34 s (162 k-points, spin-polarised) on 16 vCPUs (AMD EPYC), summing to 84 s.", "r²SCAN single point with band energies (11 atoms, 240 k-points, bands at 168 k-points): 21 s on 16 vCPUs (AMD EPYC).", "Together these used 39 vCPU-minutes."]}}